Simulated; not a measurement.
{"formula": "ZnWO4", "space_group": "P2/c", "property": "the optical frequencies, with the atoms that move in each", "method": {"name": "lattice dynamics at Γ, starting from the crystal as relaxed in MS2", "program": "VASP 6.6.1", "run_in": "MS2", "as_run": ["VASP calculated the vibrations at Γ from displacements in MS2, for the relaxed crystal."], "in_general": "The harmonic frequencies at the zone centre of the primitive cell are calculated in the ground state's own method and magnetic order, for a metal or an insulator. They leave out the longitudinal shift, anharmonicity and the rest of the zone, so they can't show that a crystal is stable. Against 15 or more crystals' measurements, r²SCAN's and HSE06's highest frequency was typically 2 or 3% off, more if soft. Our DFT code gives the force constants, or VASP the forces on displaced atoms, from which our own scripts take them. The scripts impose the crystal's symmetry and the acoustic sum rule, and find the modes."}, "notes": ["VASP calculated the vibrations at Γ from displacements in MS2, for the relaxed crystal."], "structure": {"cell": {"a": 4.667, "b": 5.718, "c": 4.897, "beta": 90.77}, "sites": [["Zn", "2e", 0, 0.1806, 0.25], ["W", "2f", 0.5, 0.6818, 0.25], ["O", "4g", 0.2429, 0.124, 0.5959], ["O", "4g", 0.2827, 0.3948, 0.0641]], "relaxed_in": "MS2", "starting_structure": "a measured one from the Crystallography Open Database"}, "values": {"lowest_optical_vibration_at_Γ_in_cm⁻¹": 87, "highest_vibration_at_Γ_without_the_longitudinal_shift_in_cm⁻¹": 896}, "notes_on_the_results": {"notes": ["Optical vibrations at Γ in cm⁻¹, each with the element that has the largest share of its kinetic energy: 87 (76% W), 117 (63% Zn), 135 (51% Zn), 138 (76% Zn), 149 (79% Zn), 164 (72% Zn), 170 (75% Zn), 189 (73% O), 191 (56% W), 237 (84% O), 258 (86% O), 271 (98% O), 272 (41% W), 273 (63% O), 311 (98% O), 314 (94% O), 334 (88% O), 336 (97% O), 355 (92% O), 399 (98% O), 424 (100% O), 453 (98% O), 506 (98% O), 511 (96% O), 539 (100% O), 549 (89% O), 653 (95% O), 664 (97% O), 704 (97% O), 755 (89% O), 783 (91% O), 855 (99% O), 896 (97% O). In a polar crystal these are the transverse frequencies.", "Each element's frequency in cm⁻¹, if one of its atoms moved in every primitive cell, all in step, with the other atoms held, as a root mean square over sites and directions: Zn 165, W 253 and O 512. The root mean square of all the frequencies at Γ, with the three acoustic ones as zero, is 436 cm⁻¹."]}, "run_times": {"this_calculation": ["VASP, MS2 forces in one displaced cell for Γ phonons, 20 runs (12 atoms, 72 k-points): 97 s to 3.8 min each on 16 vCPUs, summing to 53 min."]}}